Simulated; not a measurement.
{"formula": "SrRhO3", "space_group": "Cmcm", "property": "electric field gradients and quadrupole couplings", "method": {"name": "r²SCAN", "program": "dft", "known_error": "In our tests on 74 crystals, none a known magnet or with a U, 83 quadrupole couplings lay typically 10% from the measured ones, but small ones can be far off, and in four salts with nearly degenerate d orbitals Fe's Mössbauer splittings were mostly 1.6 to 3 times too large."}, "notes": ["The gradients are for atoms at rest. Vzz is the tensor's principal value of largest size. A coupling is the size of eQVzz/h, for the isotope's tabulated quadrupole moment Q (Stone, IAEA, INDC(NDS)-0833, 2021). A site's number counts its element's sites in the structure's order.", "The gradients are those of the magnetic state, whose order, uneven filling of the orbitals or slight distortion can give a site a gradient or an asymmetry that the structure's symmetry forbids. Where it makes a site's atoms differ, the largest is given. An NQR line leaves out the hyperfine field of that order, which would split it.", "The remaining notes are on the crystal's structure and ground state.", "Without a U, r²SCAN can turn an insulating oxide or halide with moments into a metal.", "r²SCAN can give a metal moments that are too large, or that the real one lacks, and can choose the wrong order."], "caution": "Some of these results are doubtful; see the notes after them.", "values": {"sites": {"Sr": {"Vzz_1e21_V_per_m2": 5.4, "asymmetry": 0.33, "isotope": "87Sr", "quadrupole_coupling_size_MHz": 39.8, "highest_NQR_line_MHz": 6.58}, "Rh": {"Vzz_1e21_V_per_m2": -5.72, "asymmetry": 0.26}, "O1": {"Vzz_1e21_V_per_m2": 9.95, "asymmetry": 0.27, "Vzz_axis": "along c", "isotope": "17O", "quadrupole_coupling_size_MHz": 6.16, "highest_NQR_line_MHz": 1.82}, "O2": {"Vzz_1e21_V_per_m2": -8.49, "asymmetry": 0.74, "Vzz_axis": "at 89° to its shortest bond (to Rh)", "isotope": "17O", "quadrupole_coupling_size_MHz": 5.26, "highest_NQR_line_MHz": 1.45}}}, "structure": {"cell": {"a": 3.176, "b": 10.181, "c": 7.479}, "sites": [["Sr", "4c", 0, 0.2495, 0.25], ["Rh", "4a", 0, 0, 0], ["O", "4c", 0, 0.9368, 0.25], ["O", "8f", 0, 0.3788, 0.5457]], "relaxed_in": "r²SCAN", "starting_structure": "a calculated one from the Alexandria database"}, "ground_state": {"method": "r²SCAN", "program": "dft", "energy_above_hull_meV_per_atom": 0, "magnetic_order": "ferromagnetic", "kind_of_order_is_decided_in_this_method": false}, "notes_on_the_results": {"notes": ["By Löwdin's projections, O1's p orbital along the axis of Vzz holds 1.48 electrons, and the two across it 1.69 each on average; O2's p orbital along the axis of Vzz holds 1.75 electrons, and the two across it 1.57 each on average. These counts move charge from anions to cations, so they compare only between sites with like neighbours, and to about 0.03 electron. In our tests such counts followed large changes of a gradient, but not always those of about 10%.", "At Sr and Rh, a coarser mesh of k-points may change the gradient by up to a quarter, or by 0.04 × 10²¹ V/m² where it is small.", "The remaining notes are on the crystal's structure and ground state.", "The magnetic order is undecided, since the lowest states are too close to rank with confidence.", "The ground state leaves out spin–orbit coupling, which is strong on Rh, and can change or remove the moments, and with them the order and any gap."]}, "run_times": {"this_property": ["r²SCAN single point with electric field gradients, 2 runs (10 atoms, spin-polarised): 42 s (1,600 k-points) and 73 s (3,456 k-points) on 16 vCPUs (AMD EPYC).", "r²SCAN single point (10 atoms, 768 k-points, spin-polarised): 28 s on 16 vCPUs (AMD EPYC).", "Together these used 38 vCPU-minutes."]}}